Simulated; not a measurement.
{"material": "amorphous Nb₀.₈Mg₀.₂O₁.₈₉N₀.₂₁ on 4H-SiC", "family": "amorphous insulators on GaN and silicon carbide", "design": {"channel": "4H-SiC", "host": "Nb", "guest": "Mg", "share": 0.2, "nitrogen": 0.1}, "what": "one cell of amorphous Nb₀.₈Mg₀.₂O₁.₈₉N₀.₂₁", "formula": "Mg7Nb27N7O64", "method": "Quenched from the melt with the learned potential PET-MAD, which also gave the vibrations, and relaxed with its cell in r²SCAN (our DFT code). The gap with vibrations is from one snapshot, so its difference from the gap at rest is noisy. A gap is at Γ. It passes over one filled level for every 20 anions, and up to as many empty ones that are spread over fewer than ten atoms. The optical permittivity is from r²SCAN in VASP.", "check_against_measurements": {"summary": "Barriers for holes were compared with 18 photoemission values from three groups, mostly of simple oxides on GaN. A change of insulator within one group's values was 0.63 eV off, against 1.03 eV for predicting no change, but among the metal oxides alone it was hardly better than predicting no change. Barriers for electrons failed the same check (1.6 eV off, no better than no change), and oxynitrides, the interface's own dipole and the other properties are unchecked.", "properties": {"barrier for holes": {"bar": "missed, with an error in a change of 0.63 eV, where 0.5 was allowed and predicting no change gives 1.03", "least_change_taken_as_resolved": "0.65 eV"}}, "failed": {"barrier for electrons": "an error in a change of 1.63 eV, against a bar of 0.50 and 1.60 for predicting no change"}}, "known_limit": "Against 12 measured cases on GaN and SiC, ten of this method's conduction edges were within about 0.8 eV, as often high as low. MgO's was about 3 eV too low, and that of an oxide of Al and Ti 1.5 eV too high. So a change in the barrier for electrons between insulators was no better than predicting none.", "caveats": ["By our own rule, a cell is partly crystallised if its cations' strongest Bragg peak is over half a perfect crystal's. Glassy ones have 0.15 to 0.4 of it, and some lie between.", "The hybrid's gaps of these glasses can miss those of real films by about 2 eV either way. Silica's is 9.9 eV against a measured 8.9 (Afanas'ev and Stesmans, 2000), and MgO's barriers on GaN are 2.3 eV for holes and 0.1 for electrons, against a measured 1.2 and 2.8 (Supardan and colleagues, 2019)."], "quench_ps": 13.8, "partly_crystallised": false, "gap_ev": {"r2scan": 3.208, "hse06": 4.088, "dielectric_dependent_pbe0": 5.155, "dielectric_dependent_pbe0_with_vibrations": 5.107}, "cations": {"Mg": {"anions_around": 4.571, "median_bond_angstrom": 2.018}, "Nb": {"anions_around": 5.407, "median_bond_angstrom": 1.963}}, "largest_force_left_ev_angstrom": 0.064, "structure_from_learned_potential": {"lattice_angstrom": [[12.437, 0.0, 0.0], [0.0, 12.437, 0.0], [0.0, 0.0, 12.437]], "sites_fractional": [["O", 0.6669, 0.3277, 0.8516], ["O", 0.5246, 0.3747, 0.4249], ["O", 0.0953, 0.3604, 0.3321], ["O", 0.2222, 0.3318, 0.1064], ["O", 0.4623, 0.1643, 0.5026], ["O", 0.1863, 0.0722, 0.045], ["O", 0.3557, 0.0307, 0.6897], ["O", 0.6537, 0.7772, 0.6425], ["Nb", 0.3302, 0.0614, 0.0583], ["O", 0.0647, 0.1609, 0.7306], ["Nb", 0.9789, 0.5649, 0.8253], ["O", 0.1399, 0.1808, 0.2256], ["N", 0.9623, 0.1481, 0.5023], ["Nb", 0.0377, 0.2806, 0.8185], ["Nb", 0.4036, 0.1175, 0.3492], ["O", 0.5178, 0.3651, 0.6465], ["Nb", 0.2123, 0.3148, 0.2642], ["O", 0.5918, 0.5851, 0.512], ["O", 0.1503, 0.6373, 0.2527], ["O", 0.8189, 0.9708, 0.4371], ["Nb", 0.4719, 0.5115, 0.4613], ["Nb", 0.4761, 0.548, 0.0084], ["Nb", 0.0681, 0.1883, 0.0917], ["O", 0.7122, 0.5435, 0.3021], ["N", 0.0954, 0.7247, 0.5256], ["N", 0.3319, 0.4268, 0.5231], ["Nb", 0.3121, 0.9494, 0.5743], ["O", 0.3391, 0.0429, 0.2265], ["O", 0.3251, 0.2468, 0.6762], ["N", 0.1355, 0.2712, 0.5323], ["Mg", 0.9652, 0.46, 0.0692], ["O", 0.8707, 0.542, 0.1786], ["O", 0.8853, 0.2547, 0.8357], ["O", 0.77, 0.119, 0.2699], ["Nb", 0.857, 0.569, 0.3393], ["O", 0.7971, 0.4242, 0.0226], ["Mg", 0.6263, 0.2694, 0.3406], ["N", 0.3172, 0.4813, 0.9457], ["O", 0.9788, 0.4275, 0.9008], ["Mg", 0.8418, 0.4907, 0.6144], ["O", 0.3432, 0.7762, 0.2255], ["O", 0.5299, 0.1537, 0.2942], ["O", 0.2636, 0.8134, 0.6398], ["Nb", 0.8188, 0.124, 0.4063], ["Nb", 0.257, 0.6808, 0.572], ["Nb", 0.3043, 0.6022, 0.2581], ["Mg", 0.8578, 0.2259, 0.1896], ["O", 0.0782, 0.4727, 0.5093], ["O", 0.3639, 0.9809, 0.4236], ["O", 0.262, 0.685, 0.4127], ["Nb", 0.1115, 0.7328, 0.364], ["O", 0.452, 0.8492, 0.5579], ["Nb", 0.5513, 0.7415, 0.5457], ["Nb", 0.4017, 0.1498, 0.7824], ["O", 0.1045, 0.5337, 0.0634], ["O", 0.9798, 0.312, 0.1178], ["O", 0.6439, 0.8141, 0.4428], ["O", 0.2158, 0.5663, 0.6528], ["N", 0.178, 0.0082, 0.5442], ["O", 0.1093, 0.241, 0.9386], ["O", 0.9541, 0.6086, 0.6715], ["O", 0.3919, 0.9171, 0.0612], ["Nb", 0.1801, 0.415, 0.5912], ["Mg", 0.5272, 0.3734, 0.8035], ["O", 0.8987, 0.3586, 0.5625], ["O", 0.7, 0.192, 0.4698], ["O", 0.6792, 0.9985, 0.6044], ["O", 0.7119, 0.3366, 0.2145], ["O", 0.5361, 0.1548, 0.7316], ["O", 0.2414, 0.7451, 0.9902], ["Mg", 0.6016, 0.1312, 0.5843], ["Nb", 0.9896, 0.3142, 0.4563], ["O", 0.4079, 0.283, 0.8748], ["O", 0.3766, 0.0679, 0.907], ["O", 0.9523, 0.6996, 0.3712], ["O", 0.832, 0.5979, 0.4985], ["O", 0.4843, 0.7052, 0.0038], ["O", 0.5252, 0.5117, 0.8787], ["Nb", 0.3467, 0.3408, 0.012], ["O", 0.124, 0.6042, 0.8519], ["O", 0.3859, 0.1965, 0.0786], ["Nb", 0.0889, 0.1308, 0.5781], ["O", 0.9149, 0.4461, 0.3703], ["Nb", 0.4148, 0.302, 0.5651], ["O", 0.3146, 0.2409, 0.3556], ["O", 0.9045, 0.2463, 0.3417], ["O", 0.1446, 0.8655, 0.3224], ["O", 0.9515, 0.1089, 0.1064], ["O", 0.1097, 0.3843, 0.7315], ["Nb", 0.2085, 0.5869, 0.9818], ["Nb", 0.7403, 0.8873, 0.5383], ["Nb", 0.7993, 0.3754, 0.875], ["Nb", 0.7257, 0.4735, 0.1593], ["O", 0.9089, 0.6447, 0.9129], ["Mg", 0.2939, 0.9078, 0.2976], ["O", 0.4091, 0.6409, 0.5614], ["O", 0.2862, 0.455, 0.2769], ["O", 0.6094, 0.5413, 0.0955], ["O", 0.8772, 0.8225, 0.5882], ["O", 0.4438, 0.5866, 0.3371], ["Nb", 0.9481, 0.6982, 0.5479], ["O", 0.4595, 0.402, 0.082], ["Nb", 0.3642, 0.7695, 0.0726], ["N", 0.3376, 0.6022, 0.1114], ["O", 0.8221, 0.4796, 0.7696]]}, "structure_after_r2scan": {"lattice_angstrom": [[11.872, 0.222, 0.01], [0.222, 12.582, 0.028], [0.01, 0.028, 12.387]], "sites_fractional": [["O", 0.6743, 0.3242, 0.825], ["O", 0.5301, 0.3587, 0.4107], ["O", 0.1045, 0.3888, 0.3428], ["O", 0.2302, 0.3509, 0.1272], ["O", 0.4569, 0.1399, 0.5081], ["O", 0.1775, 0.0709, 0.0524], ["O", 0.3856, 0.0104, 0.6933], ["O", 0.6515, 0.7522, 0.6303], ["Nb", 0.3278, 0.0549, 0.0667], ["O", 0.0894, 0.1801, 0.7464], ["Nb", 0.9672, 0.5798, 0.8312], ["O", 0.1559, 0.1986, 0.2436], ["N", 0.9604, 0.1603, 0.5249], ["Nb", 0.0596, 0.2988, 0.8341], ["Nb", 0.4, 0.1045, 0.354], ["O", 0.4961, 0.3346, 0.6223], ["Nb", 0.228, 0.335, 0.2822], ["O", 0.6119, 0.5422, 0.5423], ["O", 0.1777, 0.6261, 0.2592], ["O", 0.8065, 0.9749, 0.4329], ["Nb", 0.476, 0.4807, 0.475], ["Nb", 0.4667, 0.5348, 0.9763], ["Nb", 0.0777, 0.1988, 0.1123], ["O", 0.6966, 0.5591, 0.2911], ["N", 0.1031, 0.7232, 0.5076], ["N", 0.3202, 0.4239, 0.5203], ["Nb", 0.3234, 0.9544, 0.5684], ["O", 0.3367, 0.0302, 0.232], ["O", 0.3087, 0.2174, 0.6738], ["N", 0.1283, 0.2998, 0.5426], ["Mg", 0.9569, 0.463, 0.0651], ["O", 0.8605, 0.5476, 0.1677], ["O", 0.904, 0.2648, 0.8443], ["O", 0.7589, 0.1489, 0.2877], ["Nb", 0.8489, 0.578, 0.3276], ["O", 0.785, 0.4284, 0.0117], ["Mg", 0.6306, 0.2552, 0.3274], ["N", 0.3036, 0.4788, 0.9437], ["O", 0.9808, 0.4394, 0.903], ["Mg", 0.7692, 0.497, 0.5989], ["O", 0.3848, 0.7611, 0.2226], ["O", 0.5257, 0.1418, 0.2933], ["O", 0.2398, 0.8385, 0.6256], ["Nb", 0.825, 0.1274, 0.422], ["Nb", 0.2802, 0.7055, 0.5608], ["Nb", 0.3385, 0.6033, 0.2616], ["Mg", 0.8559, 0.2424, 0.2016], ["O", 0.0492, 0.5035, 0.5205], ["O", 0.3912, 0.9601, 0.4205], ["O", 0.2866, 0.7064, 0.4064], ["Nb", 0.1146, 0.733, 0.3508], ["O", 0.4284, 0.7994, 0.5503], ["Nb", 0.5561, 0.7026, 0.5343], ["Nb", 0.3992, 0.1327, 0.7864], ["O", 0.0938, 0.5416, 0.0775], ["O", 0.9784, 0.3212, 0.122], ["O", 0.636, 0.7916, 0.43], ["O", 0.2191, 0.5901, 0.6412], ["N", 0.2097, 0.0514, 0.5349], ["O", 0.1393, 0.2631, 0.9565], ["O", 0.9603, 0.6431, 0.6874], ["O", 0.3916, 0.907, 0.0616], ["Nb", 0.1703, 0.4529, 0.5983], ["Mg", 0.5184, 0.3416, 0.7833], ["O", 0.8678, 0.3761, 0.5541], ["O", 0.7036, 0.1862, 0.4934], ["O", 0.6516, 0.974, 0.5967], ["O", 0.7073, 0.3469, 0.2097], ["O", 0.5424, 0.1569, 0.748], ["O", 0.2258, 0.7492, 0.0186], ["Mg", 0.5984, 0.123, 0.5982], ["Nb", 0.9788, 0.3362, 0.4615], ["O", 0.3872, 0.2725, 0.8668], ["O", 0.3743, 0.0587, 0.9135], ["O", 0.9542, 0.697, 0.3449], ["O", 0.8289, 0.6033, 0.4895], ["O", 0.4638, 0.6908, 0.9589], ["O", 0.5176, 0.4866, 0.8493], ["Nb", 0.3356, 0.3361, 0.0059], ["O", 0.1169, 0.6201, 0.866], ["O", 0.3756, 0.1909, 0.0809], ["Nb", 0.1004, 0.1589, 0.5897], ["O", 0.9021, 0.4496, 0.3572], ["Nb", 0.3772, 0.2756, 0.5516], ["O", 0.3203, 0.2408, 0.383], ["O", 0.9178, 0.2474, 0.3515], ["O", 0.1558, 0.8615, 0.3069], ["O", 0.9596, 0.1212, 0.1363], ["O", 0.1211, 0.4045, 0.7398], ["Nb", 0.1994, 0.5938, 0.9962], ["Nb", 0.7287, 0.876, 0.5204], ["Nb", 0.8003, 0.383, 0.8648], ["Nb", 0.7123, 0.4821, 0.1522], ["O", 0.8861, 0.6494, 0.9223], ["Mg", 0.3188, 0.8844, 0.2987], ["O", 0.4191, 0.6114, 0.5751], ["O", 0.3289, 0.4538, 0.2914], ["O", 0.5945, 0.5484, 0.0794], ["O", 0.8714, 0.8119, 0.5655], ["O", 0.4712, 0.587, 0.3671], ["Nb", 0.9546, 0.6838, 0.546], ["O", 0.4689, 0.3862, 0.0505], ["Nb", 0.3726, 0.7599, 0.0655], ["N", 0.3506, 0.595, 0.1101], ["O", 0.8217, 0.4901, 0.7593]]}, "run_times": ["r²SCAN and HSE06 on the channel's crystal in our DFT code (8 atoms): 8 s on 16 vCPUs (Intel Xeon).", "melt, quench and vibrations of the glass with PET-MAD, 6 runs (105 atoms): 1,628 to 2,137 s each on 4 vCPUs (AMD EPYC).", "r²SCAN relaxation of the glass in our DFT code, 6 runs (105 atoms): 255 to 582 s each on 16 vCPUs (AMD EPYC, Intel Xeon).", "levels of the glass in our DFT code, once with HSE06 and twice with dielectric-dependent PBE0, 6 runs (105 atoms): 247 to 848 s each on 16 vCPUs (AMD EPYC, Intel Xeon).", "melt and quench of the insulator on the channel with PET-MAD, 10 runs (272 atoms): 800 to 2,025 s each on 16 vCPUs (AMD EPYC, Intel Xeon).", "r²SCAN relaxation of the stack in our DFT code, 10 runs (368 atoms): 185 to 612 s each on 16 vCPUs (AMD EPYC, Intel Xeon)."]}